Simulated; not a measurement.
{"material": "P4/mmm MnPt(110) on R-3m Bi(0001)", "family": "joints between two conductors", "design": {"substrate": "Bi", "film": "MnPt", "fit": 1}, "method": "One abrupt interface between two stoichiometric slabs in vacuum, at 0 K, with the film strained to the substrate. Indices are on the axes of each space group's standard setting. Each crystal was relaxed beforehand in r²SCAN+rVV10 in VASP. The learned potential PET-MAD ranked its faces and endings, and with D3 chose the arrangement, and but for magnetic metals and some other magnets set the film's thinning and inner displacements and each slab's far face, which DFT holds as they are. r²SCAN+rVV10 in our DFT code (PAW, 480 eV, dipole correction) relaxed up to 6 Å on each side of the interface, and the same atoms of each slab alone, for up to three pairs of endings. The values are those of the pair with the highest work of separation less the cost of its two cuts, which is the potential's less what the bare slabs gain in DFT.", "check_against_measurements": {"summary": "The works were compared with published values for 30 pairs. The 6 pairs of solid elements, whose values rest on estimated surface energies, were 0.27 J/m² off (root mean square), but the 24 of a metal on a carbide, nitride or boride, mostly measured as liquid drops and then raised by 28% (the median by which the solid metals' calculated surface energies exceed their liquids' measured surface tensions), were 1.3 J/m² too high on average, and their differences hardly beat predicting none (1.15 against 1.26 J/m²). The work functions of 41 faces, nearly all of elements, were 0.31 eV off, and 0.11 eV too low on average. Works between other compounds, and the distance, are unchecked. About a fifth of the library was added after this comparison: most of its magnets, ordered alloys and semimetals, every crystal of over 24 atoms, and those with Pr, Nd or a noble gas.", "properties": {"work of separation": {"bar": "missed, with an error in a change of 1.18 J/m², against a bar of 0.45 and 1.44 for predicting no change", "least_change_taken_as_resolved": "1.45 J/m²"}, "contact potential": {"bar": "missed, with an error in a change of 0.41 eV, against a bar of 0.30 and 0.82 for predicting no change", "least_change_taken_as_resolved": "0.45 eV"}}}, "warnings": ["r²SCAN often makes a magnetic metal's moments too large, as it may MnPt's.", "Nothing tests how far the two crystals would react in time, or whether this interface could be grown. Other faces, endings or oxygen contents can give very different values."], "caution": "Some of these results are doubtful; see the notes after them.", "substrate": {"formula": "Bi", "space_group": "R-3m", "lattice_lengths_A": [4.524, 4.524, 12.052], "face": "(0001)", "cells_in_the_ending": 1, "outer_planes_before_relaxing": "Bi, Bi at 1.6 Å", "bare_work_function_eV": 4.13}, "film": {"formula": "MnPt", "space_group": "P4/mmm", "lattice_lengths_A": [2.826, 2.826, 3.649], "face": "(110)", "cells_in_the_ending": 1, "outer_planes_before_relaxing": "MnPt, MnPt at 2.0 Å", "on_the_relaxed_bare_face": "each element's outermost atom lies at a depth of 0.0 Å for Mn and 0.2 Å for Pt", "note": "The lattice lengths are the unstrained crystal's, and the bare levels the strained film's.", "bare_work_function_eV": 4.58}, "fit": "6 cells of MnPt(110) on 5 of Bi(0001), with [1-10] along [10-10], in 88.6 Å² and 102 atoms; the film is strained by +3.3% and −2.0% in the plane and −0.8% along its normal", "values": {"work_of_separation_J_per_m2": 1.49, "shortest_distance_across_A": 2.68, "contact_potential_eV": 0.45}, "standard_errors": {}, "definitions": {"work_of_separation_J_per_m2": "The energy to part the interface into two relaxed slabs, with the film still strained.", "shortest_distance_across_A": "The shortest distance between an atom of the substrate and one of the film.", "contact_potential_eV": "The film's work function less the substrate's, on the bare faces that join."}, "search": ["the learned potential PET-MAD, with D3's dispersion, relaxed 32 placings, and has a work of separation of 1.59 J/m² for this one", "Bi ends, before relaxing and in one cell of its face, in Bi, Bi at 1.6 Å", "MnPt ends, before relaxing and in one cell of its face, in MnPt, MnPt at 2.0 Å", "MnPt's (110) is (100) on the fcc-like axes that are often used for it", "the potential has no spin, and was given V in place of Mn", "in the search, magnetic MnPt kept its bulk's structure throughout"], "other_endings": [], "bonding": "shortest distance across 2.68 Å (Pt–Bi, the film's atom first); contacts within 1.17 times their covalent radii and 0.7 Å of both atoms' shortest: Pt–Bi 6.8 per nm² at 2.68–2.94 Å, Mn–Bi 6.8 per nm² at 2.94–3.25 Å", "magnetism": ["bulk MnPt is antiferromagnetic, with 4.0 µB on Mn, which came lowest from 6 collinear starts in VASP's r²SCAN before it was relaxed, by 72 meV for each magnetic atom; longer and non-collinear orders weren't tried, and the real crystal's may differ", "in our DFT code's spheres, which differ from VASP's, its magnetic atoms nearest the interface have 4.2 µB on Mn, against 4.3 µB on Mn at the bare face; inside the slab they have 4.0 µB on Mn", "MnPt's cells are counted as magnetic ones, and its slab's moments needn't cancel", "with spins started as in the bulk, the joined cell has 0.4 µB, and its parts 0.0"], "moments_of_the_structures_atoms_bohr_magnetons": [0.01, -0.0, 0.01, -0.01, 0.02, -0.04, 0.01, -0.0, 0.0, -0.01, 0.02, -0.02, 0.0, -0.0, 0.02, -0.01, 0.02, -0.0, 0.0, -0.0, 0.02, -0.01, 0.04, -0.0, 0.0, -0.0, 0.0, -0.01, 0.02, -0.02, -0.04, -4.25, 4.05, -0.01, -0.01, -4.02, 4.02, 0.0, 0.01, -4.0, 4.22, 0.04, -0.04, -4.24, 4.04, -0.01, -0.01, -4.02, 4.02, 0.0, 0.01, -3.98, 4.24, 0.04, -0.04, -4.24, 4.04, -0.01, -0.01, -4.02, 4.02, 0.0, 0.01, -3.98, 4.24, 0.06, -0.04, -4.25, 4.04, -0.01, -0.01, -4.02, 4.02, -0.0, 0.01, -4.01, 4.22, 0.04, -0.04, -4.24, 4.05, -0.01, -0.01, -4.02, 4.02, 0.0, 0.01, -3.97, 4.2, 0.06, -0.04, -4.25, 4.05, -0.01, -0.01, -4.02, 4.02, -0.0, 0.01, -4.01, 4.17, 0.04], "structure": {"cell_A": [[0.0, 7.835, 0.0], [-11.309, -3.918, 0.0], [0.0, 0.0, 35.84]], "symbols": "Bi Bi Bi Bi Bi Bi Bi Bi Bi Bi Bi Bi Bi Bi Bi Bi Bi Bi Bi Bi Bi Bi Bi Bi Bi Bi Bi Bi Bi Bi Pt Mn Mn Pt Pt Mn Mn Pt Pt Mn Mn Pt Pt Mn Mn Pt Pt Mn Mn Pt Pt Mn Mn Pt Pt Mn Mn Pt Pt Mn Mn Pt Pt Mn Mn Pt Pt Mn Mn Pt Pt Mn Mn Pt Pt Mn Mn Pt Pt Mn Mn Pt Pt Mn Mn Pt Pt Mn Mn Pt Pt Mn Mn Pt Pt Mn Mn Pt Pt Mn Mn Pt", "substrate_atoms": 30, "positions_from_the_learned_potential_A": [[-9.05, 2.62, 6.88], [-6.79, 3.92, 8.48], [-6.79, 1.3, 11.02], [-9.06, 2.61, 12.61], [-4.61, 0.04, 14.87], [-6.79, 1.5, 16.82], [-4.53, 2.62, 6.88], [-2.27, 3.92, 8.48], [-2.26, 1.3, 11.02], [-4.52, 2.61, 12.61], [-0.02, 7.7, 15.0], [-2.25, 1.2, 16.61], [-6.79, -1.3, 6.88], [-4.53, 0.01, 8.48], [-4.53, 5.22, 11.02], [-6.79, -1.29, 12.67], [-2.26, 3.78, 15.0], [-4.52, 5.29, 16.46], [-0.01, 2.62, 6.88], [-9.05, 0.01, 8.48], [-9.05, -2.61, 11.02], [-11.27, -1.27, 12.68], [-6.8, 3.92, 14.97], [-9.07, -2.55, 16.47], [-2.27, 6.53, 6.88], [-0.01, 0.01, 8.48], [-0.0, 5.22, 11.02], [-2.31, 6.56, 12.68], [-8.98, 0.04, 14.88], [-0.03, 5.12, 16.61], [-1.13, 3.85, 28.96], [-10.55, 1.89, 28.96], [-10.55, -0.07, 26.98], [-1.13, 5.81, 26.98], [-1.13, 3.85, 25.0], [-10.55, 1.89, 25.0], [-10.55, -0.07, 23.01], [-1.13, 5.81, 23.01], [-1.13, 3.85, 21.03], [-10.55, 1.89, 21.03], [-10.55, -0.07, 19.05], [-1.13, 5.81, 19.05], [-1.13, -0.07, 28.96], [-10.55, -2.03, 28.96], [-10.55, 3.85, 26.98], [-1.13, 1.89, 26.98], [-1.13, -0.07, 25.0], [-10.55, -2.03, 25.0], [-10.55, 3.85, 23.01], [-1.13, 1.89, 23.01], [-1.13, -0.07, 21.03], [-10.55, -2.03, 21.03], [-10.55, 3.85, 19.05], [-1.13, 1.89, 19.05], [-4.9, 3.85, 28.96], [-3.01, 5.81, 28.96], [-3.01, 3.85, 26.98], [-4.9, 5.81, 26.98], [-4.9, 3.85, 25.0], [-3.01, 5.81, 25.0], [-3.01, 3.85, 23.01], [-4.9, 5.81, 23.01], [-4.9, 3.85, 21.03], [-3.01, 5.81, 21.03], [-3.01, 3.85, 19.05], [-4.9, 5.81, 19.05], [-4.9, -0.07, 28.96], [-3.01, 1.89, 28.96], [-3.01, -0.07, 26.98], [-4.9, 1.89, 26.98], [-4.9, -0.07, 25.0], [-3.01, 1.89, 25.0], [-3.01, -0.07, 23.01], [-4.9, 1.89, 23.01], [-4.9, -0.07, 21.03], [-3.01, 1.89, 21.03], [-3.01, -0.07, 19.05], [-4.9, 1.89, 19.05], [-8.67, 3.85, 28.96], [-6.78, -2.03, 28.96], [-6.78, 3.85, 26.98], [-8.67, -2.03, 26.98], [-8.67, 3.85, 25.0], [-6.78, -2.03, 25.0], [-6.78, 3.85, 23.01], [-8.67, -2.03, 23.01], [-8.67, 3.85, 21.03], [-6.78, -2.03, 21.03], [-6.78, 3.85, 19.05], [-8.67, -2.03, 19.05], [-8.67, -0.07, 28.96], [-6.78, 1.89, 28.96], [-6.78, -0.07, 26.98], [-8.67, 1.89, 26.98], [-8.67, -0.07, 25.0], [-6.78, 1.89, 25.0], [-6.78, -0.07, 23.01], [-8.67, 1.89, 23.01], [-8.67, -0.07, 21.03], [-6.78, 1.89, 21.03], [-6.78, -0.07, 19.05], [-8.67, 1.89, 19.05]], "relaxed_positions_A": [[-9.05, 2.62, 6.88], [-6.79, 3.92, 8.48], [-6.79, 1.3, 11.02], [-9.06, 2.61, 12.64], [-4.57, 0.04, 14.97], [-6.78, 1.33, 16.9], [-4.53, 2.62, 6.88], [-2.27, 3.92, 8.48], [-2.26, 1.3, 11.02], [-4.52, 2.61, 12.64], [-0.01, 7.84, 15.0], [-2.24, 1.31, 16.67], [-6.79, -1.3, 6.88], [-4.53, 0.01, 8.48], [-4.53, 5.22, 11.02], [-6.79, -1.3, 12.68], [-2.26, 3.92, 14.99], [-4.57, 5.24, 16.53], [-0.01, 2.62, 6.88], [-9.05, 0.01, 8.48], [-9.05, -2.61, 11.02], [-11.29, -1.3, 12.67], [-6.79, 3.81, 14.98], [-9.01, -2.59, 16.53], [-2.27, 6.53, 6.88], [-0.01, 0.01, 8.48], [-0.0, 5.22, 11.02], [-2.29, 6.54, 12.68], [-8.99, 0.04, 14.98], [-0.03, 5.22, 16.67], [-1.12, 3.39, 29.07], [-10.55, 1.43, 29.07], [-10.55, -0.53, 27.08], [-1.12, 5.34, 27.08], [-1.12, 3.39, 25.1], [-10.55, 1.43, 25.1], [-10.55, -0.54, 23.11], [-1.12, 5.34, 23.11], [-1.13, 3.38, 21.14], [-10.54, 1.43, 21.09], [-10.54, -0.54, 19.07], [-1.12, 5.35, 19.19], [-1.12, -0.53, 29.07], [-10.55, -2.49, 29.07], [-10.55, 3.39, 27.08], [-1.12, 1.43, 27.08], [-1.12, -0.53, 25.1], [-10.55, -2.49, 25.1], [-10.55, 3.38, 23.11], [-1.13, 1.42, 23.12], [-1.12, -0.53, 21.14], [-10.56, -2.5, 21.11], [-10.55, 3.39, 19.04], [-1.13, 1.43, 19.19], [-4.89, 3.39, 29.07], [-3.01, 5.34, 29.07], [-3.01, 3.39, 27.08], [-4.89, 5.34, 27.08], [-4.89, 3.39, 25.1], [-3.01, 5.34, 25.1], [-3.01, 3.38, 23.11], [-4.9, 5.34, 23.11], [-4.89, 3.38, 21.14], [-3.0, 5.33, 21.11], [-3.01, 3.39, 19.04], [-4.88, 5.34, 19.19], [-4.89, -0.53, 29.07], [-3.01, 1.43, 29.07], [-3.01, -0.53, 27.08], [-4.89, 1.43, 27.08], [-4.89, -0.53, 25.1], [-3.01, 1.43, 25.1], [-3.01, -0.54, 23.11], [-4.89, 1.42, 23.12], [-4.89, -0.54, 21.13], [-3.02, 1.43, 21.09], [-3.02, -0.54, 19.07], [-4.93, 1.43, 19.18], [-8.66, 3.39, 29.07], [-6.78, -2.49, 29.07], [-6.78, 3.39, 27.08], [-8.66, -2.49, 27.08], [-8.66, 3.39, 25.1], [-6.78, -2.49, 25.1], [-6.78, 3.38, 23.11], [-8.66, -2.49, 23.12], [-8.67, 3.38, 21.14], [-6.78, -2.51, 21.11], [-6.78, 3.44, 19.06], [-8.68, -2.49, 19.19], [-8.66, -0.53, 29.07], [-6.78, 1.43, 29.07], [-6.78, -0.53, 27.08], [-8.66, 1.43, 27.08], [-8.66, -0.53, 25.1], [-6.78, 1.43, 25.1], [-6.78, -0.54, 23.1], [-8.67, 1.42, 23.12], [-8.67, -0.54, 21.13], [-6.78, 1.43, 21.11], [-6.78, -0.59, 19.12], [-8.63, 1.43, 19.18]], "largest_force_eV_per_A": 0.078}, "notes_on_the_results": {"warnings": ["Bi has few states at its Fermi level, which its faces, strain or doping can therefore move, and it's calculated without spin–orbit coupling."]}, "run_times": ["structure search with the learned potential PET-MAD and D3 (102 atoms): 134 s on 16 vCPUs (AMD EPYC).", "r²SCAN+rVV10 relaxation of a slab in our DFT code, 3 runs (30 to 102 atoms): 27 to 1,022 s each on 16 vCPUs (Intel Xeon).", "r²SCAN+rVV10 single point of a slab in our DFT code, 2 runs (72 to 102 atoms): 103 to 452 s each on 60 vCPUs (Intel Xeon).", "r²SCAN+rVV10 single point of a slab in our DFT code (30 atoms): 48 s on 16 vCPUs (Intel Xeon)."]}